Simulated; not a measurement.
{"formula": "NiSe2", "space_group": "Pa-3", "property": "relaxed structure and ground state", "method": {"name": "rVV10", "program": "VASP 6.6.1", "in_general": "The crystal is relaxed with density functional theory in VASP, a plane-wave PAW code, using rVV10, a nonlocal van der Waals functional, with spin. DFT starts from a learned potential's guess (PET-MAD or PET-OMat) where that lies near the starting structure, and from the starting structure too where the guess goes far. A few collinear magnetic orders are tried wherever a moment survives, and the relaxation keeps the starting symmetry unless such an order lowers it. All this is at 0 K, for perfectly ordered crystals, without zero-point energy, spin–orbit coupling or a Hubbard U. VASP gives the energies, forces and stresses, and our own optimiser moves the atoms and the cell, with the stress corrected for the finite cutoff."}, "structure": {"cell": {"a": 6.031}, "sites": [["Ni", "4a", 0, 0, 0], ["Se", "8c", 0.3771, 0.3771, 0.3771]], "relaxed_in": "rVV10", "starting_structure": "a measured one from the Crystallography Open Database", "before_relaxation": {"space_group": "Pa-3", "cell": {"a": 5.961}, "sites": [["Ni", "4a", 0, 0, 0], ["Se", "8c", 0.38, 0.38, 0.38]]}}, "values": {"volume_Å3_per_atom": 18.28, "density_g_per_cm3": 6.56, "formation_energy_eV_per_atom": -0.2, "band_gap_eV": 0.0, "magnetic_order": "none"}, "measured": ["Measured at an unlisted temperature: a = 5.961 Å (Adachi et al., Journal of the Physical Society of Japan 26, 631, 1969; COD 1537617). The relaxed volume is 3.6% larger. In the measured cell, the relaxed fractional coordinates put every atom within 0.03 Å of its measured place."], "notes_on_the_results": {"notes": ["Relaxed NiSe₂: space group Pa-3, 12 atoms in the primitive cell, 18.28 Å³ per atom, 6.56 g/cm³", "Neighbours: Ni has 6 Se at 2.50 Å [NiSe₆ octahedron, angles 85 to 95°]. Se has 3 Ni at 2.50 Å and 1 Se at 2.57 Å.", "Formation energy: −0.200 eV per atom, from ferromagnetic fcc Ni (space group Fm-3m) and trigonal Se (space group P3_121).", "Magnetism: no moments. No lower state came from starting with parallel or opposed spins.", "Band gap (rVV10): none, so it is a metal. The density of states at the Fermi level, averaged over about 0.1 eV, is 0.64 per eV per atom."]}, "run_times": {"this_calculation": ["VASP, rVV10 single point, 8 runs (12 atoms): from 37 s (3×3×3 k-mesh, spin-polarised, light settings) to 3.9 min (108 k-points, spin-polarised, light settings) on 16 vCPUs, summing to 14 min.", "VASP, rVV10 single point, 3 runs (24 atoms, spin-polarised, light settings): from 6.4 min to 8.0 min (both of those: 64 k-points) on 32 vCPUs (AMD EPYC), summing to 22 min.", "The learned potential PET-OMat, finite-difference Hessian to precondition DFT's relaxation (12 atoms): 12 s on 4 vCPUs (AMD EPYC).", "VASP, rVV10 relaxation (12 atoms, 5×5×5 k-mesh, 4 steps): 2.3 min on 16 vCPUs (Intel Xeon).", "VASP, rVV10 single point with band energies (12 atoms, 250 k-points, bands at 48 k-points): 2.9 min on 16 vCPUs (AMD EPYC).", "Together these used 17 vCPU-hours."]}}